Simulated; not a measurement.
{"title": "On fluorinated bixbyite In₂O₃(111), with 3.4 F per nm², one In atom takes 2 N₂H₄", "sort": "ligand addition", "process": "A model of a step in thermal atomic layer etching. Materials and reagents are varied systematically, so this pair needn't be a known or workable etch.", "surface": "fluorinated bixbyite In₂O₃(111), with 3.4 F per nm². The reacting atom is one of the top In atoms, chosen for its bonds to F. It starts with 3 O and 3 F as neighbours, of which no F is terminal.", "notation": "Each energy is that of its equation's right side less the left, so it's negative where energy is released. What isn't in square brackets is a gas.", "series": [{"series": "On fluorides and fluorinated surfaces, a metal atom takes 2 N₂H₄", "what_changes": "the surface", "here": "fluorinated bixbyite In₂O₃(111), with 3.4 F per nm²"}, {"series": "On fluorinated bixbyite In₂O₃(111), with 3.4 F per nm², one In atom takes 2 of a neutral base", "what_changes": "the ligand", "here": "N₂H₄"}, {"series": "On fluorinated bixbyite In₂O₃(111), with 3.4 F per nm², one In atom takes one N₂H₄ after another", "what_changes": "their number", "here": 2}], "method": {"slab": "The slab was cut from the bulk crystal, with 3 trilayers, of which the lowest is held. Some of the top layer's O were each exchanged for two F, at places that were sought with the learned potential PET-MAD and ranked in r²SCAN+rVV10. Its back has the same ending, which is held too. For this record DFT relaxed all but the 43 held atoms of the slab's 126 (In₄₈O₆₆F₁₂), in a periodic cell of 14.32 by 14.32 Å at 120° (1.78 nm²) that is 27.5 Å high.", "dft": "Plane-wave PAW DFT in our DFT code, with a cutoff of 570 eV (around which the plane waves fade out), a 2×2 mesh of k-points shifted from Γ by 0.5 and 0.5 of a step, Gaussian smearing of 0.02 eV and a dipole correction. Each gas is one molecule in a box, at the same cutoff. Structures were converged on r²SCAN+rVV10's own forces, to 0.03 eV/Å unless a doubt says otherwise, by our optimiser, in which a learned potential only chooses the next point. Each energy is then a single point with a search for lower electronic states, magnetic ones included. The values in HSE06-D3(BJ), rev-vdW-DF2, RPBE and ωB97M-V are such single points on r²SCAN+rVV10's structures, and not those methods' own minima or saddles. RPBE has no dispersion term, so can put a state that dispersion binds, as it does a large adsorbed molecule, far too high.", "search": "Each changed surface was searched with the potential PET-MAD-S 1.6, learned from r²SCAN without spin, with D3(BJ) added, in 144 to 624 relaxations from random starts, short hot dynamics, ligands placed anew and hops of anions. Only forms in which every ligand is whole and bonded to the reacting atom, and no other metal atom has moved by over 1.6 Å, were counted. Those counts include a deeper search, from new starts and with more moves of anions, for the surface with 2 N₂H₄ on its In atom and the surface without its In atom and 3 F. The vacancy was also searched without the limit on moves, which gained 0.1 eV at most. Molecules' shapes and spins were searched with the learned potential OrbMol-v2. DFT relaxed the lowest one or few of each, and its own lowest is given. A lower form may exist."}, "known_errors": ["This sort of step hasn't been checked against measurements on surfaces.", "A search with twice the effort and another seed led DFT to a form of one of the changed surfaces over 0.1 eV lower in 11 of 46 repeated cases (by up to 1.33 eV). Those repeats were made without any deeper search. On halides, slabs with 1.5 to 2.1 times the atoms changed 12 cases' energies by 0.076 eV on average (2.1% of their mean size), and by at most 0.22. VASP, on the same structures and where it found the same total moments, changed 26 cases' energies by 0.035 eV on average (1.3% of their mean size), and by at most 0.18. A finer k-mesh changed 24 cases' energies by 0.007 eV on average (0.2% of their mean size), and by at most 0.08.", "With two or more ligands on the atom, one search alone can miss a far lower form. ", "Molecules and crystals passed our check of the changes between like cases, against measured or tabulated enthalpies, which include the vibrations that these energies lack. r²SCAN+rVV10's mean errors, with their shares of the enthalpies' mean size, were 0.17 eV (5%) for 19 sublimations of halides, 0.10 eV (9%) for 13 gaseous dimers and adducts, 0.31 eV (33%) for 9 gas reactions that each exchange two to four F for Cl (half of it from InF₃ alone) and 0.33 eV (35%) for 4 reactions that form gaseous acetylacetonates. In the first two groups its values mostly lie above the enthalpies. On r²SCAN+rVV10's structures the four shares were 4, 8, 50 and 52% in HSE06-D3(BJ); 11, 10, 39 and 46% in rev-vdW-DF2; 43, 42, 41 and 53% in RPBE; 4, 5, 35 and 24% in ωB97M-V.", "Energies are electronic ones, extrapolated to no smearing, with no zero-point, thermal or entropy terms and no spin–orbit coupling. They hold for this slab and coverage, and the slab's size wasn't varied for this case.", "These are differences between minima. No barrier was calculated, nor any decomposition of the ligands, and each gas is the one written molecule, though some would condense or form larger ones."], "values": [{"quantity": "energy to take up the last ligand", "definition": "[the surface with 1 N₂H₄ on its In atom] + N₂H₄ → [the surface with 2 N₂H₄ on its In atom]", "eV": {"r²SCAN+rVV10": 0.26, "HSE06-D3(BJ)": 0.3, "rev-vdW-DF2": 0.44, "RPBE": 1.46, "ωB97M-V": 0.35}, "agreement": "The 4 methods with dispersion agree on the sign, and span 0.18 eV, or 69% of r²SCAN+rVV10's value. RPBE, without dispersion, has the same sign as r²SCAN+rVV10."}, {"quantity": "energy for the atom to leave with its ligands", "definition": "[the surface with 2 N₂H₄ on its In atom] → [the surface without its In atom and 3 F] + InF₃(N₂H₄)₂", "eV": {"r²SCAN+rVV10": 4.44, "HSE06-D3(BJ)": 4.02, "rev-vdW-DF2": 3.32, "RPBE": 0.57, "ωB97M-V": 4.45}, "agreement": "The 4 methods with dispersion agree on the sign, and span 1.13 eV, or 25% of r²SCAN+rVV10's value. RPBE, without dispersion, has the same sign as r²SCAN+rVV10."}, {"quantity": "energy for the atom to leave as its plain halide", "definition": "[the starting surface] → [the surface without its In atom and 3 F] + InF₃", "eV": {"r²SCAN+rVV10": 6.65, "HSE06-D3(BJ)": 6.17, "rev-vdW-DF2": 5.54, "RPBE": 3.88, "ωB97M-V": 6.68}, "agreement": "The 4 methods with dispersion agree on the sign, and span 1.14 eV, or 17% of r²SCAN+rVV10's value. RPBE, without dispersion, has the same sign as r²SCAN+rVV10."}, {"quantity": "energy of the whole removal from this site", "definition": "[the starting surface] + 2 N₂H₄ → [the surface without its In atom and 3 F] + InF₃(N₂H₄)₂", "eV": {"r²SCAN+rVV10": 3.7, "HSE06-D3(BJ)": 3.43, "rev-vdW-DF2": 2.93, "RPBE": 1.88, "ωB97M-V": 3.87}, "agreement": "The 4 methods with dispersion agree on the sign, and span 0.94 eV, or 25% of r²SCAN+rVV10's value. RPBE, without dispersion, has the same sign as r²SCAN+rVV10."}], "notes": ["In the search for the surface with 1 N₂H₄ on its In atom, the learned potential met a form 0.35 eV below its own lowest, in which a ligand was no longer bonded to the reacting atom, and which DFT didn't calculate. That form was passed over, so the state may be metastable.", "In the search for the surface with 2 N₂H₄ on its In atom, the learned potential met a form 2.21 eV below its own lowest, in which a ligand was no longer bonded to the reacting atom, and which DFT didn't calculate. That form was passed over, so the state may be metastable.", "With 2 N₂H₄, 1 of the surface's own F has gone to a new site, and that state's energy includes this, on which the methods can differ much.", "In r²SCAN+rVV10 the last N₂H₄'s uptake costs energy. Only forms that hold it on this In atom were counted, so that state may be a forced one, whose energy includes the cost of opening the site, or a lower form was missed. The bonds that tie the atom to the surface fall from 6 to 4."], "states": {"about": "All of these are r²SCAN+rVV10's, unless a key names another method. An atom's number is its place in the cell, and a bonded neighbour is any atom within about 1.3 times the sum of the covalent radii. A slab's gap and edges are those of the whole thin slab at its k-points, surface states and underside included, so they aren't the material's own. Those points omit Γ, so they can overstate even the slab's gap, and serve only to compare states. Where a molecule has no bound empty level, its LUMO is a state of its box. The dipole is the whole cell's, and is positive where its positive end is on top. Numbers differ from state to state. Positions are those of the reacting atom, its ligands and their bonded neighbours, or of the atoms around a vacancy, with the vacuum along +z.", "each": [{"state": "the starting surface", "formula": "In₄₈O₆₆F₁₂", "bonded_neighbours_Å": {"In102": "O85 2.11, O86 2.11, O84 2.11, F122 2.22, F123 2.22, F121 2.22"}, "bonds_that_tie_it_to_the_surface_Å": {"In102": [2.11, 2.11, 2.11, 2.22, 2.22, 2.22]}, "bader_charges_e": {"In102": 2.03}, "gap_eV": {"r²SCAN+rVV10": 1.99, "HSE06-D3(BJ)": 2.96}, "band_edges_from_the_vacuum_eV": {"r²SCAN+rVV10": {"highest_filled": -7.25, "lowest_empty": -5.26}, "HSE06-D3(BJ)": {"highest_filled": -7.94, "lowest_empty": -4.98}}, "dipole_e_Å": 0.04, "positions_Å": "O84 15.99 0.97 12.30; O85 14.33 -1.93 12.30; O86 12.65 0.96 12.30; In102 14.32 0.00 13.16; F121 14.38 1.89 14.32; F122 12.66 -0.89 14.32; F123 15.92 -0.99 14.32"}, {"state": "the surface with 1 N₂H₄ on its In atom", "formula": "In₄₈N₂H₄O₆₆F₁₂", "other_starts_relaxed_by_dft_lie_higher_by_eV": [0.03, 0.06], "bonded_neighbours_Å": {"In102": "O84 2.12, O86 2.12, O85 2.12, N127 2.28, F121 2.46, F123 2.46, F122 2.47"}, "bonds_that_tie_it_to_the_surface_Å": {"In102": [2.12, 2.12, 2.12, 2.46, 2.46, 2.47]}, "ligands'_bonds_to_metal_atoms_Å": ["N₂H₄: N127–In102 2.28"], "rise_from_its_starting_place_Å": 0.21, "bader_charges_e": {"In102": 1.94, "N127": -0.73, "sum over the ligands": 0.2}, "gap_eV": {"r²SCAN+rVV10": 1.92, "HSE06-D3(BJ)": 2.94}, "dipole_e_Å": 0.35}, {"state": "the surface with 2 N₂H₄ on its In atom", "formula": "In₄₈N₄H₈O₆₆F₁₂", "other_starts_relaxed_by_dft_lie_higher_by_eV": [0.0, 0.0, 0.24], "bonded_neighbours_Å": {"In102": "O85 2.13, O86 2.16, O84 2.20, F121 2.28, N127 2.39, N133 2.45"}, "bonds_that_tie_it_to_the_surface_Å": {"In102": [2.13, 2.16, 2.2, 2.28]}, "ligands'_bonds_to_metal_atoms_Å": ["N₂H₄: N127–In102 2.39, N128–In100 2.33", "N₂H₄: N133–In102 2.45"], "rise_from_its_starting_place_Å": 0.41, "bader_charges_e": {"In102": 1.93, "N127": -0.84, "N133": -0.78, "sum over the ligands": 0.33}, "gap_eV": {"r²SCAN+rVV10": 1.9, "HSE06-D3(BJ)": 2.88}, "band_edges_from_the_vacuum_eV": {"r²SCAN+rVV10": {"highest_filled": -6.35, "lowest_empty": -4.45}, "HSE06-D3(BJ)": {"highest_filled": -7.07, "lowest_empty": -4.19}}, "dipole_e_Å": 0.8, "positions_Å": "O84 15.88 0.88 12.44; O85 14.32 -1.84 12.49; O86 12.72 0.96 12.36; In100 12.54 3.08 13.08; In102 14.22 -0.01 13.57; F121 12.34 0.35 14.82; N127 14.52 1.62 15.29; N128 13.50 2.65 15.16; H129 15.37 2.12 15.56; H130 14.25 1.00 16.08; H131 12.66 2.33 15.65; H132 13.86 3.51 15.57; N133 14.35 -1.26 15.68; N134 13.66 -0.64 16.79; H135 15.33 -1.31 15.92; H136 13.97 -2.19 15.52; H137 12.68 -0.68 16.52; H138 13.78 -1.22 17.61"}, {"state": "N₂H₄", "formula": "N₂H₄", "other_starts_relaxed_by_dft_lie_higher_by_eV": [0.12], "bader_charges_e": {"N1": -0.69}}, {"state": "the surface without its In atom and 3 F", "formula": "In₄₇O₆₆F₉", "other_starts_relaxed_by_dft_lie_higher_by_eV": [0.38, 0.4, 0.47], "bonded_neighbours_Å": {"O86": "In110 2.06, In61 2.08, In100 2.13", "O85": "In109 2.06, In59 2.08, In101 2.13", "O84": "In108 2.06, In60 2.08, In99 2.13", "F120": "In110 2.12, In101 2.21", "F121": "In109 2.12, In99 2.21", "In110": "O86 2.06, O92 2.15, O89 2.15, O117 2.16, F120 2.12", "In109": "O85 2.06, O91 2.15, O88 2.15, O119 2.16, F121 2.12", "In108": "O84 2.06, O90 2.15, O87 2.15, O118 2.16, F122 2.12"}, "gap_eV": {"r²SCAN+rVV10": 1.71, "HSE06-D3(BJ)": 2.71}, "dipole_e_Å": 0.43, "positions_Å": "O84 16.06 0.93 12.23; O85 14.26 -1.97 12.23; O86 12.65 1.04 12.23; In108 16.14 2.71 13.27; In109 15.75 -2.93 13.27; In110 11.07 0.22 13.27; F120 12.13 -1.15 14.48; F121 16.41 -1.32 14.48"}, {"state": "InF₃(N₂H₄)₂", "formula": "InN₄H₈F₃", "other_starts_relaxed_by_dft_lie_higher_by_eV": [0.04], "bonded_neighbours_Å": {"In1": "F2 1.99, F3 1.99, F4 1.99, N5 2.29, N11 2.29"}, "bader_charges_e": {"In1": 2.02, "F2": -0.78, "F3": -0.76, "F4": -0.76, "N5": -0.76, "N11": -0.76}, "homo_lumo_gap_eV": {"r²SCAN+rVV10": 5.54, "HSE06-D3(BJ)": 6.49}, "positions_Å": "In1 8.76 8.44 8.69; F2 9.63 7.25 7.35; F3 6.80 8.19 8.99; F4 9.91 9.78 9.60; N5 8.19 9.85 6.97; N6 6.84 10.31 7.09; H7 8.37 9.29 6.14; H8 8.81 10.65 6.96; H9 6.42 10.37 6.16; H10 6.34 9.60 7.63; N11 9.38 6.96 10.32; N12 9.91 7.63 11.47; H13 10.05 6.36 9.85; H14 8.59 6.40 10.61; H15 10.68 7.09 11.85; H16 10.27 8.53 11.14"}, {"state": "InF₃", "formula": "InF₃", "bonded_neighbours_Å": {"In1": "F4 1.92, F3 1.92, F2 1.92"}, "bader_charges_e": {"In1": 2.05, "F4": -0.68}}]}, "run_times": ["r²SCAN+rVV10 relaxation in our DFT code, with the learned potential PET-MAD choosing the steps, 16 runs (122 to 138 atoms): 87 to 384 s each on 16 vCPUs (AMD EPYC, Intel Xeon).", "r²SCAN+rVV10 single point in our DFT code, with a search for lower electronic states, 16 runs (122 to 138 atoms): 194 to 825 s each on 16 vCPUs (AMD EPYC, AMD EPYC 9755, Intel Xeon).", "search for low forms with the learned potential PET-MAD and D3(BJ), 7 runs (122 to 138 atoms): 1,137 to 6,458 s each on 16 vCPUs (AMD EPYC, Intel Xeon).", "search for low forms with the learned potential PET-MAD and D3(BJ) (126 atoms): 1,986 s on 32 vCPUs (AMD EPYC).", "rev-vdW-DF2 single point in our DFT code, with a search for lower electronic states, 5 runs (122 to 138 atoms): 163 to 714 s each on 16 vCPUs (AMD EPYC, AMD EPYC 9755, Intel Xeon).", "RPBE single point in our DFT code, with a search for lower electronic states, 5 runs (122 to 138 atoms): 143 to 286 s each on 16 vCPUs (AMD EPYC).", "HSE06-D3(BJ) single point in our DFT code, with a search for lower electronic states, 2 runs (122 to 126 atoms): 30 to 31 s each on one H200.", "ωB97M-V single point in our DFT code, with a search for lower electronic states, 2 runs (122 to 126 atoms): 99 to 112 s each on one H200.", "HSE06-D3(BJ) single point in our DFT code, with a search for lower electronic states (132 atoms): 1,645 s on 32 vCPUs (Intel Xeon).", "ωB97M-V single point in our DFT code, with a search for lower electronic states (132 atoms): 5,146 s on 32 vCPUs (AMD EPYC 9755).", "HSE06-D3(BJ) single point in our DFT code, with a search for lower electronic states, 2 runs (122 to 138 atoms): 34 to 38 s each on one H100.", "ωB97M-V single point in our DFT code, with a search for lower electronic states, 2 runs (122 to 138 atoms): 114 to 119 s each on one H100.", "search for a molecule's low forms with the learned potential OrbMol-v2, 3 runs (4 to 16 atoms): 19 to 71 s each on 8 vCPUs (AMD EPYC).", "r²SCAN+rVV10 relaxation of a molecule in our DFT code, with the learned potential OrbMol-v2 choosing the steps, 5 runs (4 to 16 atoms): 20 to 63 s each on 16 vCPUs (AMD EPYC, Intel Xeon).", "r²SCAN+rVV10 single point of a molecule in our DFT code, with a search for lower electronic states, 3 runs (4 to 6 atoms): 27 to 34 s each on 8 vCPUs (AMD EPYC).", "rev-vdW-DF2 single point of a molecule in our DFT code, with a search for lower electronic states, 2 runs (4 to 6 atoms): 21 to 45 s each on 8 vCPUs (AMD EPYC).", "RPBE single point of a molecule in our DFT code, with a search for lower electronic states, 2 runs (4 to 6 atoms): 11 to 24 s each on 8 vCPUs (AMD EPYC).", "HSE06-D3(BJ) single point of a molecule in our DFT code, with a search for lower electronic states, 2 runs (4 to 6 atoms): 21 to 23 s each on 8 vCPUs (AMD EPYC).", "ωB97M-V single point of a molecule in our DFT code, with a search for lower electronic states, 2 runs (4 to 6 atoms): 58 to 74 s each on 8 vCPUs (AMD EPYC).", "r²SCAN+rVV10 single point of a molecule in our DFT code, with a search for lower electronic states, 2 runs (16 atoms): 42 to 64 s each on 16 vCPUs (AMD EPYC, AMD EPYC 9755).", "rev-vdW-DF2 single point of a molecule in our DFT code, with a search for lower electronic states (16 atoms): 46 s on 16 vCPUs (Intel Xeon).", "RPBE single point of a molecule in our DFT code, with a search for lower electronic states (16 atoms): 27 s on 16 vCPUs (AMD EPYC).", "HSE06-D3(BJ) single point of a molecule in our DFT code, with a search for lower electronic states (16 atoms): 54 s on 16 vCPUs (Intel Xeon 6975P-C).", "ωB97M-V single point of a molecule in our DFT code, with a search for lower electronic states (16 atoms): 251 s on 16 vCPUs (AMD EPYC 9755)."]}